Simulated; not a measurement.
{"formula": "ZrN", "space_group": "Fm-3m", "property": "barrier to an atom's migration", "of": {"atom": "N", "mechanism": "vacancy", "path": "the easiest"}, "method": {"name": "r²SCAN in a supercell, on paths from nudged elastic bands in the learned potential PET-MAD", "program": "The DFT code, with UPET 0.3.1 and ASE 3.30 for the paths"}, "notes": ["The barrier is the least energy, above the lowest form of one isolated vacancy, at which the hops that were found join into an endless path. The energy to make the vacancy, its binding to other defects, and zero-point motion are left out.", "The supercell has 54 atoms and repeats every 9.7 Å, with the crystal's lattice held. The vacancy is neutral, since the crystal is a metal.", "The potential's own values and the size corrections come from structures that the learned potential PET-MAD relaxed and DFT didn't. The potential was trained on r²SCAN.", "Each energy has its own size correction, for the strain between the defect and its periodic copies, which the potential finds in a cell of 324 atoms.", "Fixed settings of the search for hops, unless a run says otherwise: BFGS relaxes the defect's forms to 0.015 eV/Å or for 150 steps, whichever comes first. A band starts with 5 to 9 images between its ends, and has springs of 1 eV/Å² and the improved tangent. FIRE moves it to 0.3 eV/Å or for 25 steps, and then, with its top image climbing and looser limits for the others, to 0.04 eV/Å or for 80 steps. A band that passes a resting place is split there. A top image that hasn't settled is then moved on its own, by BFGS. A hop is given up if its ends relax to other places, if over 0.12 eV/Å is left on its top image, or if an atom jumps over 2.2 Å between images. In a larger cell BFGS relaxes each form and saddle to 0.01 eV/Å or for 110 steps, with a saddle kept from moving along its band. Any band still running 120 minutes into the search is stopped, and so is any relaxation at 180 minutes.", "Fixed settings of DFT's correction of a hop: it takes up to 10 quasi-Newton steps, which start from the potential's force constants and move no atom over 0.2 Å. They end once the next is predicted to change the energy by under 0.02 eV, or 0.06 after the last that is allowed, and that change is added. A saddle whose first forces reach 0.15 eV/Å (rms) is also tested by a step off it."], "caution": "Some of these results are doubtful; see the notes after them.", "structure": {"cell": {"a": 4.586}, "sites": [["Zr", "4a", 0, 0, 0], ["N", "4b", 0.5, 0.5, 0.5]], "relaxed_in": "r²SCAN", "starting_structure": "a measured one from the Crystallography Open Database"}, "values": {"barrier_eV": 3.35, "path_crosses_the_crystal": "in all three directions", "hops_calculated_in_DFT": [{"between": "two N sites", "length_Å": 3.24, "direction": "along ⟨110⟩", "saddle_above_the_lowest_form_eV": 3.35}], "neighbours_of_the_moving_atom": {"at_the_limiting_saddle": "3 Zr at 1.95 to 2.16 Å, 1 more Zr at 2.41 Å and 2 N at 2.57 Å", "nearest_other_atom_there": "Zr at 3.06 Å", "nearest_Zr_there_had_they_not_moved": "1.72 to 2.23 Å", "nearest_Zr_when_it_is_on_its_lattice_site": "6 at 2.29 Å"}, "size_correction_in_the_barrier_eV": -0.19, "by_the_learned_potential_alone": {"barrier_eV": 3.36, "energies_along_the_limiting_hop_without_size_correction_eV": [0.0, 0.8, 2.65, 3.55, 3.54, 2.04, 0.0], "limiting_hop_bows_by_Å": 0.5}}, "ground_state": {"method": "r²SCAN", "program": "dft", "energy_above_hull_meV_per_atom": 0, "magnetic_order": "none"}, "notes_on_the_results": {"notes": ["On the potential's vacancy and saddle, r²SCAN found forces of 0.16 eV/Å (rms). Relaxing them in r²SCAN moved atoms by up to 0.07 Å. That took 1 step for the vacancy and 2 steps for the saddle.", "The potential's own barrier is rough, as any over 3 eV is, since a potential learns few cells that are so squeezed.", "In the supercell the potential has 3.55 eV for the saddle that limits its own easiest path, and on the same structures, with no atom moved, a second potential, PET-OMat, has 3.57 eV.", "The search follows a limited number of forms and hops, and can miss a lower path. Of 2 candidate hops, 1 was followed to a saddle.", "The remaining notes are on the crystal's structure and ground state.", "Learned potentials relaxed some other structures of this formula and put them higher, and DFT didn't calculate them, so one may still be lower."]}, "run_times": {"this_property": ["The learned potential PET-MAD, relaxations and nudged elastic bands for a vacancy's hops (53 atoms, at least 1 path, minima and saddles relaxed again with 323 atoms): 2.6 min on 16 vCPUs (Intel Xeon).", "The learned potential PET-MAD, finite-difference Hessian to precondition DFT's steps, 2 runs (53 atoms): 40 to 42 s each on 4 vCPUs (AMD EPYC).", "r²SCAN single point, 6 runs (53 atoms, 5×5×5 k-mesh): 20 s to 3.1 min each on 16 vCPUs, summing to 7.9 min.", "Together these used 2.9 vCPU-hours."]}}